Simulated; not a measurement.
{"material": "amorphous Al₅₁Hf₄₉ oxide", "family": "amorphous high-κ oxides", "design": {"base": "Hf", "second": "Al", "second_percent": 51, "third": null, "third_percent": 0, "fourth": null, "fourth_percent": 0, "nitrogen": 0}, "nominal_atomic_percent": {"Al": 18.58, "Hf": 17.85, "O": 63.57}, "method": "One cell of this glass, which learned potentials quenched from the melt and DFT then relaxed. One cell's values scatter about the glass's. Springs kept the hot anions from pairing. So fast a quench leaves more disorder than a real glass has, and the composition may really crystallise or unmix. VASP then calculated the cells in r²SCAN+rVV10 at one k-point, without spin. A cell counts as relaxed if no force is over 0.15 eV/Å. A learned potential proposes how the ions follow a strain or a field, and directions in which it slides are pinned. That can leave one cell's modulus a fifth too high. The moduli are Voigt's averages, an upper bound. Neighbours are counted within 1.32 times the cation's usual distance to its three nearest anions, and their means are over the cations. The mean bond length averages each kind of bond's median. The formation energy is from the elements' crystals and molecules, whose runs had their own cutoff and k-meshes, with no correction. The electrons' responses are plain r²SCAN's. The spectrum is of independent electrons on a finer mesh, with the empty bands raised by HSE06's shift. Tauc's line is fitted where α is 30,000 to 200,000 per cm, and no gap is given where it ends well below the cells' lowest transitions. The index is at 633 nm, from ε∞ in a finite field, with that spectrum's dispersion.", "check_against_measurements": {"summary": "Against measurements on dense films and bulk glasses of oxides and oxynitrides, this method's mean error, and its root-mean-square error in a change, were: density 1% low and 5% (45 cases); Young's modulus 18% low and 21% (29 cases); index 1% high and 3% (34 cases); dielectric constant κ 3% low and 37% (76 cases); Tauc gap 13% low and 23% (31 cases, and 1 with no value). Over amorphous materials of all sorts, they were 1% high and 2% for 50 bond lengths, and 1% high and 13% for 53 coordination numbers. No formation energy or thermal conductivity was compared.", "properties": {"density": {"bar": "met", "least_change_taken_as_resolved": "12%"}, "Young's modulus": {"bar": "missed, with an error in a change of 21% (23% among films), against a bar of 11% and 64% for predicting no change", "least_change_taken_as_resolved": "26%"}, "refractive index": {"bar": "missed, with an error in a change of 4.1% among films, against a bar of 3.5% and 19% for predicting no change", "least_change_taken_as_resolved": "7%"}, "dielectric constant κ": {"bar": "missed, with an error in a change of 37% (45% among films), against a bar of 15% and 90% for predicting no change", "least_change_taken_as_resolved": "57%"}, "Tauc gap": {"bar": "missed, with an error in a change of 23%, against a bar of 9% and 39% for predicting no change", "least_change_taken_as_resolved": "26%"}, "mean bond length": {"bar": "missed, with an error in a change of 2.7% among films, against a bar of 2% and 22% for predicting no change", "least_change_taken_as_resolved": "4%"}, "mean coordination number": {"bar": "missed, with an error in a change of 13% (15% among films), against a bar of 10% and 69% for predicting no change", "least_change_taken_as_resolved": "17%"}}}, "atoms_in_the_cell": {"Al": 18, "Hf": 17, "O": 61}, "density_g_per_cm3": 6.669, "youngs_modulus_gpa": 158.216, "mean_coordination": 5.486, "mean_bond_length_angstrom": 1.975, "formation_energy_ev_per_atom": -3.468, "bulk_modulus_gpa": 135.022, "shear_modulus_gpa": 60.633, "failures": [], "structure_from_the_learned_potential": {"cubic_cell_side_angstrom": 10.382, "positions_angstrom": {"Al": [[8.12, 7.354, 5.62], [7.99, 4.146, 4.573], [8.863, 1.927, 5.539], [3.919, 2.941, 3.436], [10.361, 8.866, 10.165], [9.65, 2.632, 9.405], [5.892, 9.054, 9.953], [1.228, 0.422, 8.031], [8.086, 0.208, 0.346], [6.602, 3.824, 0.326], [0.561, 0.255, 5.27], [3.895, 5.085, 0.796], [4.563, 10.188, 7.561], [6.921, 6.267, 1.216], [9.702, 4.826, 7.174], [4.497, 7.915, 2.044], [5.809, 9.265, 5.3], [5.34, 5.401, 8.57]], "Hf": [[9.651, 2.417, 2.566], [2.5, 8.643, 4.876], [5.894, 2.289, 6.207], [2.543, 5.684, 3.447], [5.18, 5.799, 5.575], [7.865, 8.663, 2.546], [9.893, 6.26, 3.476], [4.679, 2.037, 9.579], [1.199, 3.2, 5.523], [8.161, 0.085, 7.65], [7.958, 7.331, 8.516], [1.804, 2.859, 0.421], [6.236, 1.184, 2.708], [9.9, 5.433, 0.346], [2.446, 5.288, 8.399], [2.553, 0.072, 1.993], [3.093, 8.37, 9.364]], "O": [[10.206, 9.858, 8.662], [3.461, 3.759, 9.835], [6.265, 7.549, 5.28], [8.934, 8.171, 4.175], [4.061, 6.141, 9.632], [9.317, 4.212, 8.741], [8.577, 6.822, 1.899], [9.316, 3.689, 5.848], [6.171, 7.453, 2.384], [6.524, 6.204, 7.618], [8.221, 1.293, 1.844], [8.428, 1.394, 9.448], [7.661, 9.323, 9.31], [1.239, 7.271, 3.927], [3.012, 3.914, 2.017], [7.817, 2.313, 4.149], [1.648, 9.096, 0.402], [5.616, 4.986, 1.234], [5.359, 2.136, 4.309], [4.182, 5.068, 7.208], [10.361, 1.862, 4.41], [3.49, 6.794, 4.976], [4.448, 1.837, 7.496], [4.343, 4.685, 4.036], [7.748, 2.018, 6.958], [6.632, 9.914, 1.198], [1.115, 4.566, 7.057], [7.919, 4.915, 0.447], [3.612, 8.979, 3.079], [9.234, 0.245, 5.908], [6.234, 0.104, 6.571], [4.884, 8.551, 8.398], [4.12, 1.272, 2.53], [2.788, 2.671, 4.699], [4.357, 8.817, 0.556], [1.936, 7.138, 8.352], [4.138, 9.485, 5.851], [3.103, 1.3, 0.221], [1.522, 10.159, 3.796], [1.139, 1.623, 1.939], [5.94, 3.789, 9.085], [2.846, 10.114, 8.33], [8.206, 5.871, 4.646], [0.883, 1.934, 9.16], [6.608, 9.882, 3.815], [6.636, 7.261, 10.151], [9.243, 9.406, 1.086], [0.916, 4.75, 4.243], [1.053, 1.468, 6.609], [9.694, 7.213, 9.728], [5.977, 2.302, 0.886], [6.478, 4.172, 5.622], [9.119, 6.435, 6.97], [3.469, 6.504, 1.825], [8.985, 4.242, 3.023], [1.279, 9.344, 6.239], [10.031, 3.24, 0.686], [7.96, 8.57, 6.937], [1.291, 4.805, 9.948], [0.678, 5.789, 1.884], [5.552, 0.329, 9.199]]}}, "structure_relaxed_by_dft": {"cubic_cell_side_angstrom": 10.383, "positions_angstrom": {"Al": [[8.12, 7.359, 5.621], [7.986, 4.156, 4.566], [8.862, 1.934, 5.529], [3.917, 2.931, 3.453], [10.366, 8.855, 10.156], [9.666, 2.625, 9.394], [5.899, 9.053, 9.96], [1.232, 0.349, 7.96], [8.093, 0.204, 0.344], [6.609, 3.818, 0.308], [0.546, 0.277, 5.258], [3.887, 5.077, 0.803], [4.569, 10.19, 7.575], [6.923, 6.265, 1.214], [9.7, 4.829, 7.171], [4.495, 7.917, 2.061], [5.815, 9.276, 5.305], [5.331, 5.405, 8.566]], "Hf": [[9.65, 2.428, 2.557], [2.498, 8.654, 4.889], [5.892, 2.299, 6.222], [2.547, 5.684, 3.454], [5.187, 5.812, 5.587], [7.87, 8.663, 2.543], [9.897, 6.266, 3.482], [4.675, 2.032, 9.584], [1.192, 3.204, 5.521], [8.17, 0.087, 7.646], [7.953, 7.335, 8.514], [1.802, 2.841, 0.41], [6.244, 1.187, 2.713], [9.905, 5.434, 0.358], [2.437, 5.288, 8.403], [2.548, 0.076, 1.989], [3.109, 8.358, 9.376]], "O": [[10.204, 9.84, 8.653], [3.463, 3.757, 9.84], [6.271, 7.561, 5.275], [8.942, 8.171, 4.175], [4.053, 6.144, 9.635], [9.337, 4.212, 8.743], [8.576, 6.82, 1.898], [9.308, 3.7, 5.837], [6.17, 7.45, 2.38], [6.507, 6.211, 7.602], [8.236, 1.273, 1.849], [8.437, 1.39, 9.449], [7.666, 9.322, 9.308], [1.238, 7.264, 3.98], [3.012, 3.908, 2.02], [7.822, 2.325, 4.128], [1.651, 9.085, 0.405], [5.618, 4.981, 1.215], [5.365, 2.135, 4.318], [4.171, 5.065, 7.206], [10.359, 1.873, 4.397], [3.512, 6.812, 4.968], [4.438, 1.834, 7.503], [4.327, 4.672, 4.058], [7.755, 2.024, 6.954], [6.64, 9.909, 1.194], [1.111, 4.582, 7.05], [7.922, 4.917, 0.433], [3.599, 8.982, 3.093], [9.217, 0.239, 5.877], [6.234, 0.119, 6.571], [4.895, 8.548, 8.405], [4.123, 1.266, 2.538], [2.783, 2.635, 4.713], [4.367, 8.82, 0.571], [1.934, 7.143, 8.352], [4.143, 9.489, 5.86], [3.11, 1.288, 0.238], [1.494, 10.145, 3.801], [1.141, 1.628, 1.949], [5.934, 3.789, 9.07], [2.863, 10.114, 8.352], [8.203, 5.878, 4.642], [0.893, 1.908, 9.167], [6.599, 9.88, 3.809], [6.637, 7.264, 10.149], [9.25, 9.395, 1.076], [0.918, 4.731, 4.22], [0.972, 1.505, 6.627], [9.691, 7.208, 9.726], [5.989, 2.296, 0.879], [6.478, 4.173, 5.613], [9.107, 6.438, 6.97], [3.473, 6.504, 1.83], [8.988, 4.259, 3.012], [1.308, 9.428, 6.289], [10.032, 3.243, 0.682], [7.949, 8.577, 6.934], [1.303, 4.808, 9.97], [0.692, 5.816, 1.89], [5.559, 0.327, 9.2]]}}, "run_times": ["melt and quench on the learned potential PET-MAD-S 1.6 (with VASP's single points, to correct its pressure), 4 runs (96 to 99 atoms): 5,983 to 6,423 s each on 4 vCPUs (AMD EPYC).", "r²SCAN+rVV10 relaxation in VASP, 6 runs (96 to 99 atoms): 186 to 414 s each on 16 vCPUs (AMD EPYC, Intel Xeon).", "r²SCAN response to a field in VASP, 4 runs (96 to 99 atoms): 713 to 1,411 s each on 16 vCPUs (AMD EPYC, Intel Xeon).", "r²SCAN+rVV10 force constants in VASP, 4 runs (96 to 99 atoms): 509 to 709 s each on 16 vCPUs (AMD EPYC, Intel Xeon).", "r²SCAN+rVV10 elastic constants in VASP, 6 runs (96 to 99 atoms): 682 to 1,381 s each on 16 vCPUs (AMD EPYC, Intel Xeon).", "HSE06 levels in VASP, 4 runs (96 to 99 atoms): 112 to 274 s each on 16 vCPUs (AMD EPYC, Intel Xeon).", "r²SCAN optical spectrum in VASP, 4 runs (96 to 99 atoms): 355 to 711 s each on 16 vCPUs (AMD EPYC, Intel Xeon).", "melt and quench on the learned potential PET-MAD-S 1.6, 2 runs (96 atoms): 3,528 to 3,591 s each on 4 vCPUs (Intel Xeon)."]}